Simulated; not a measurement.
{"formula": "Bi2S3", "space_group": "Pnma", "property": "the optical frequencies, with the atoms that move in each", "method": {"name": "lattice dynamics at Γ, starting from the crystal as relaxed in PBE", "program": "our DFT code", "run_in": "PBE", "as_run": ["Our DFT code calculated the vibrations at Γ by perturbation theory in PBE, for the relaxed crystal."], "in_general": "The harmonic frequencies at the zone centre of the primitive cell are calculated in the ground state's own method and magnetic order, for a metal or an insulator. They leave out the longitudinal shift, anharmonicity and the rest of the zone, so they can't show that a crystal is stable. Against 15 or more crystals' measurements, r²SCAN's and HSE06's highest frequency was typically 2 or 3% off, more if soft. Our DFT code gives the force constants, or VASP the forces on displaced atoms, from which our own scripts take them. The scripts impose the crystal's symmetry and the acoustic sum rule, and find the modes."}, "notes": ["Our DFT code calculated the vibrations at Γ by perturbation theory in PBE, for the relaxed crystal."], "caution": "Some of these results are doubtful; see the notes after them.", "structure": {"cell": {"a": 11.852, "b": 4.02, "c": 11.184}, "sites": [["Bi", "4c", 0.021, 0.25, 0.1729], ["Bi", "4c", 0.3459, 0.25, 0.9675], ["S", "4c", 0.0468, 0.25, 0.6299], ["S", "4c", 0.2099, 0.25, 0.3097], ["S", "4c", 0.3776, 0.25, 0.5538]], "relaxed_in": "PBE", "starting_structure": "a measured one from the Crystallography Open Database"}, "values": {"lowest_optical_vibration_at_Γ_in_cm⁻¹": -5, "highest_vibration_at_Γ_without_the_longitudinal_shift_in_cm⁻¹": 288}, "notes_on_the_results": {"notes": ["Optical vibrations at Γ in cm⁻¹, each with the element that has the largest share of its kinetic energy: 5i (83% Bi), 26 (90% Bi), 30 (92% Bi), 32 (97% Bi), 33 (83% Bi), 35 (97% Bi), 38 (95% Bi), 42 (94% Bi), 44 (95% Bi), 46 (88% Bi), 47 (95% Bi), 48 (95% Bi), 49 (86% Bi), 56 (92% Bi), 71 (87% Bi), 72 (90% Bi), 72 (79% Bi), 75 (77% Bi), 80 (90% Bi), 94 (93% Bi), 97 (91% Bi), 101 (82% S), 110 (84% S), 111 (74% S), 123 (85% S), 160 (99% S), 163 (98% S), 163 (97% S), 166 (99% S), 173 (94% S), 178 (96% S), 180 (89% S), 184 (84% S), 192 (96% S), 193 (95% S), 196 (95% S), 197 (95% S), 204 (99% S), 204 (98% S), 212 (98% S), 214 (98% S), 215 (90% S), 217 (89% S), 219 (94% S), 229 (92% S), 230 (98% S), 233 (93% S), 235 (90% S), 247 (93% S), 256 (96% S), 260 (92% S), 261 (95% S), 265 (90% S), 266 (93% S), 270 (93% S), 276 (91% S), 288 (89% S). In a polar crystal these are the transverse frequencies.", "The lowest frequency is too near zero to tell whether the crystal would distort, since for such a vibration a real one under 20 cm⁻¹ can't be told from an imaginary one.", "By site, the lowest vibration's kinetic energy is 52% Bi2 and 31% Bi1.", "With an imaginary vibration, no element's frequency in step with its copies is given, nor the root mean square of all."], "on_the_method": {"caveats": ["The lowest frequency is too near zero to tell whether the crystal would distort, since for such a vibration a real one under 20 cm⁻¹ can't be told from an imaginary one."]}}, "run_times": {"this_calculation": ["Our DFT code, PBE DFPT Γ-point phonons with their ground state, 2 runs (20 atoms): 6.9 min (40 k-points) and 21 min (162 k-points) on 16 vCPUs (Intel Xeon)."]}}